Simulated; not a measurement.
{"formula": "Ba3Sr2Au2", "space_group": "C2/m", "property": "Bader charges", "method": {"name": "r²SCAN, with Bader's analysis of the density", "program": "our DFT code", "known_error": "In our tests on over 100 crystals, our DFT code's and VASP's mean charges of an element differed by 0.01 e in the median, and by about 0.3 e at most, in perchlorates, where our DFT code's match a calculation with all the electrons."}, "notes": ["Sites are numbered by element in the order of the structure's list, and are given only where an element's atoms differ by 0.05 e or more.", "A Bader charge is not an oxidation state: in a salt it's usually smaller, and in an alloy it also counts how the atoms share the space.", "Our own script averages the atoms' charges, and gives any maximum of the density on a bond between two like atoms of a non-metal or metalloid to those atoms.", "Electrons between the atoms, as in an electride, count as an atom's unless the density has a maximum there.", "The values leave out spin–orbit coupling."], "caution": "The crystal's structure or ground state is in some doubt; see the notes after the results.", "structure": {"cell": {"a": 14.807, "b": 4.348, "c": 10.86, "beta": 118.19}, "sites": [["Ba", "2a", 0, 0, 0], ["Ba", "4i", 0.1148, 0, 0.4249], ["Sr", "4i", 0.314, 0, 0.1923], ["Au", "4i", 0.3215, 0, 0.7534]], "relaxed_in": "r²SCAN", "starting_structure": "a calculated one from the Alexandria database"}, "values": {"mean_charges_e": {"Ba": 0.88, "Sr": 0.63, "Au": -1.95}, "charges_of_unlike_sites_e": {"Ba1": 0.94, "Ba2": 0.86}, "mean_basin_volumes_Å3": {"Ba": 39.7, "Sr": 42.6, "Au": 52.0}}, "ground_state": {"method": "r²SCAN", "program": "our DFT code", "energy_above_hull_meV_per_atom": 12, "magnetic_order": "ferromagnetic", "kind_of_order_is_decided_in_this_method": false}, "notes_on_the_results": {"notes": ["The remaining notes are on the crystal's structure and ground state.", "The magnetic order is undecided, since no order with opposed spins was tried. DFT often gives a metal weak moments that the real one lacks, so this one's may not be real."]}, "run_times": {"this_property": ["Our DFT code, r²SCAN single point with Bader charges (7 atoms, 288 k-points, spin-polarised): 58 s on 16 vCPUs (AMD EPYC)."]}}